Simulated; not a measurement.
{"formula": "CsNdTa2O7", "space_group": "P4/mmm", "property": "point defect", "of": {"defect": "O vacancy", "site": ["O", "1d", 0.5, 0.5, 0.5]}, "method": {"name": "r²SCAN supercell at one k-point, searched from several starting structures in PBEsol, corrected for its size, and set against HSE06's band edges", "program": "VASP 6.6.1, with our DFT code for the band edges and the permittivity, and pydefect 0.10.1 for the correction", "known_error": "Seven anion vacancies' levels were 0.6 eV from measured ones on average; formation energies were 0.5 eV off for Schottky and Frenkel pairs, nearly all in halides, and a like calculation of neutral oxygen vacancies was 0.8 eV off."}, "notes": ["The remaining notes are on the crystal's structure and ground state.", "Nd is calculated as trivalent, with its 4f electrons held in the core, so their moment and levels are left out. Its PAW file is pslibrary's, regenerated with an added f projector that was set by agreement with VASP.", "The gap in r²SCAN is usually too narrow, but the 4f levels that are left out, above all Pr's and Tb's, can really lie inside a wide gap, and make the real one narrower still.", "The ground state's values with spin–orbit coupling are our DFT code's without it, plus the changes that VASP finds in r²SCAN, since our DFT code can't add it with our PAW files that hold 4f electrons in the core."], "caution": "Some of these results are doubtful; see the notes after them.", "structure": {"cell": {"a": 3.882, "c": 11.376}, "sites": [["Cs", "1a", 0, 0, 0], ["Nd", "1b", 0, 0, 0.5], ["Ta", "2h", 0.5, 0.5, 0.3036], ["O", "1d", 0.5, 0.5, 0.5], ["O", "2h", 0.5, 0.5, 0.1467], ["O", "4i", 0, 0.5, 0.3417]], "relaxed_in": "r²SCAN", "starting_structure": "a calculated one from the Open Quantum Materials Database"}, "values": {"stable_charges": null, "transition_levels": null, "formation_energy_with_fermi_level_at_valence_band_top_eV": null, "formation_energy_with_fermi_level_in_mid_gap_eV": null}, "ground_state": {"method": "r²SCAN", "program": "our DFT code", "energy_above_hull_meV_per_atom": 32, "magnetic_order_without_4f_moments": "none"}, "notes_on_the_results": {"notes": ["By its imaginary polar vibration the perfect crystal would distort at 0 K, and these numbers are for the undistorted form.", "Charges from +2 to 0 were calculated, in a supercell of 88 atoms whose images lie 11.0 Å apart. There, at one mean-value k-point, away from Γ, VASP relaxed seven defect structures with PBEsol, and then, with r²SCAN, the best at each charge that the defect held. A relaxation stops, often at its first step in the second functional, once it is predicted to gain under 4 meV more in the first or 8 meV in the second, and that gain is counted. One that runs out of steps may have up to 50 meV left. The size correction (after Kumagai and Oba) uses a static permittivity taken as 11 to over 200 by axis. In our DFT code's perturbation theory with r²SCAN a polar vibration is imaginary, at 39i cm⁻¹, so the crystal has no static permittivity of its own, and that vibration is taken as real and very soft. Of three sites it is on the one that is lowest at a charge of +2, by 0.03 and 1.12 eV in PBEsol. Its other charges were started only there, and on another site its levels may differ.", "The band edges are HSE06's, by our DFT code, 3.6 eV apart. Aligned by the mean electrostatic potential, HSE06's valence-band top lies 0.73 eV below r²SCAN's, and its conduction-band bottom 0.28 eV above r²SCAN's, whose gap is 2.61 eV with the supercell's settings. These values leave out spin–orbit coupling, which narrows the ground state's gap by 0.03 eV. The 4f electrons of Nd are held in the core, so any band edge, level or trapping that they would bring is left out. Unless it is said below, a deep level stays put while those edges move, so its depth changes by that edge's shift.", "The defect's levels aren't settled, since the perfect crystal itself gains by the distortion that the defect sets off.", "What follows is what came out all the same, and none of it is settled. Started from the distortion around one of the defect's states, the perfect supercell falls by 1.93 eV in PBEsol, and each state's energy may hold a gain of that kind. As the Fermi level rises through the gap, the defect's charge goes from +2 to +1, then 0. (+2/+1) is shallow: no deeper state of its electron was found, and a hydrogen-like model with a calculated band mass of 0.51 free-electron masses binds it by under 0.01 eV. (+1/0) is shallow: no deeper state of its electron was found, and a hydrogen-like model with a calculated band mass of 0.51 free-electron masses binds it by under 0.01 eV.", "At a charge of +2, its 2 nearest Ta (at first 2.23 Å away) move by under 0.05 Å on average, and its 8 nearest O (at first 2.65 Å away) move about 0.2 Å inwards.", "Formation energy, not settled: −4.40 eV with the Fermi level in mid-gap (−8.02 eV at the valence-band top and −0.78 eV at the conduction-band bottom), under the conditions of growth that favour the defect most, with a chemical potential, counted from the element at 0 K, of −4.57 eV for O, in equilibrium with elemental Ta, solid Cs₈Ta₆O₁₉ from the Materials Project and solid Cs₃Ta₅O₁₄ from the Materials Project. Under the conditions that favour it least, it costs 3.47 eV more. Where the energy is below zero, the defect would form until it had moved the Fermi level. These energies put the crystal 32 meV per atom above its competing phases of other formulas, so it is taken as level with them, which narrows the chemical potentials' range or fixes them.", "No run was made at a negative charge, since the search stops where PBEsol shows no level of the defect's own for more electrons, so such a state isn't ruled out."]}, "run_times": {"this_property": ["Our DFT code, r²SCAN single point (11 atoms, 50 k-points): 7 s on 4 vCPUs (AMD EPYC).", "Our DFT code, HSE06 single point with band energies (11 atoms, 50 k-points, bands at 3 k-points): 56 s on 16 vCPUs (AMD EPYC).", "Our DFT code, r²SCAN single point with band energies (11 atoms, 128 k-points, bands at 4 k-points): 10 s on 4 vCPUs (AMD EPYC).", "Our DFT code, r²SCAN DFPT Γ-point phonons, permittivity and Born charges with their ground state (11 atoms, 100 k-points, 400-point k-mesh for the field's response in a reduced basis, 1,536-point k-mesh for the sum of the electric susceptibility): 3.1 min on 16 vCPUs (AMD EPYC).", "pydefect, finite-size charge corrections, 7 runs: 3 to 9 s each on 4 vCPUs, summing to 40 s.", "Its runs, timed or not, include those on the perfect crystal, and any on an element, but not those behind its hull of competing phases."]}}